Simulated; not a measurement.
{"formula": "VW2MoCr", "space_group": "P2_1/m", "property": "Bader charges", "method": {"name": "r²SCAN, with Bader's analysis of the density", "program": "our DFT code", "known_error": "In our tests on over 100 crystals, our DFT code's and VASP's mean charges of an element differed by 0.01 e in the median, and by about 0.3 e at most, in perchlorates, where our DFT code's match a calculation with all the electrons."}, "notes": ["Sites are numbered by element in the order of the structure's list, and are given only where an element's atoms differ by 0.05 e or more.", "A Bader charge is not an oxidation state: in a salt it's usually smaller, and in an alloy it also counts how the atoms share the space.", "Our own script averages the atoms' charges, and gives any maximum of the density on a bond between two like atoms of a non-metal or metalloid to those atoms.", "Electrons between the atoms, as in an electride, count as an atom's unless the density has a maximum there.", "The values leave out spin–orbit coupling.", "The remaining notes are on the crystal's structure and ground state.", "r²SCAN puts the magnetic metals Cr, Fe and Co too low in energy beside many of their compounds, so one that has been made can seem unstable, most of all where that element is among its competing phases.", "r²SCAN can give a metal moments that are too large, or that the real one lacks, and can choose the wrong order."], "caution": "The crystal's structure or ground state is in some doubt; see the notes after the results.", "structure": {"cell": {"a": 5.083, "b": 4.351, "c": 6.693, "beta": 101.7}, "sites": [["V", "2e", 0.0454, 0.25, 0.3548], ["W", "2e", 0.4546, 0.25, 0.1507], ["W", "2e", 0.854, 0.25, 0.9476], ["Mo", "2e", 0.6509, 0.25, 0.5499], ["Cr", "2e", 0.2483, 0.25, 0.748]], "relaxed_in": "r²SCAN", "starting_structure": "a calculated one from the Alexandria database"}, "values": {"mean_charges_e": {"V": 0.75, "W": -0.31, "Mo": -0.29, "Cr": 0.15}, "charges_of_unlike_sites_e": {"W1": -0.27, "W2": -0.34}, "mean_basin_volumes_Å3": {"V": 10.7, "W": 16.8, "Mo": 16.3, "Cr": 12.0}}, "ground_state": {"method": "r²SCAN", "program": "our DFT code", "energy_above_hull_meV_per_atom": 108, "magnetic_order": "antiferromagnetic", "kind_of_order_is_decided_in_this_method": false}, "notes_on_the_results": {"notes": ["The remaining notes are on the crystal's structure and ground state.", "The magnetic order is undecided, since the lowest states are too close to rank with confidence."]}, "run_times": {"this_property": ["Our DFT code, r²SCAN single point with Bader charges (20 atoms, 320 k-points, spin-polarised): 2.1 min on 16 vCPUs (AMD EPYC)."]}}